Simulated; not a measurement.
{"formula": "Ba20Ga5Ir7O44", "space_group": "Pm", "property": "vacancy", "of": {"defect": "Ga vacancy", "charge": 0}, "method": {"name": "r²SCAN supercell, relaxed in a fixed cell", "program": "dft", "known_error": "In 25 pure metals the vacancy's energy was 0.3 eV from the measured one on average and up to 1.1 eV off, and five vacancies other than O's in compounds with a gap were 0.2 to 1.1 eV too low; no alloy or metallic compound was checked, and of magnetic compounds only two oxides, whose O vacancies were 0.3 and 0.9 eV too high."}, "notes": ["Only the neutral defect was calculated, though in a crystal with a gap a charged one may cost less.", "An element's sites are numbered in the order in which the structure lists them.", "The values leave out spin–orbit coupling.", "The remaining notes are on the crystal's structure and ground state.", "The ground state's band edges weren't searched for again with spin–orbit coupling, so its gap with that may be too wide. The ground state's two gaps alone don't show whether spin–orbit coupling has inverted the bands.", "The magnetic orders were compared without spin–orbit coupling, which is strong on Ir, and can change which is lowest.", "r²SCAN can choose the wrong magnetic order, or give one to a crystal that really has none."], "caution": "The crystal's structure or ground state is in some doubt; see the notes after the results.", "structure": {"cell": {"a": 11.176, "b": 5.791, "c": 18.864, "beta": 90.23}, "sites": [["Ba", "1a", 0, 0, 0], ["Ba", "1a", 0.0658, 0, 0.7327], ["Ba", "1a", 0.1462, 0, 0.1969], ["Ba", "1a", 0.2253, 0, 0.5317], ["Ba", "1a", 0.3546, 0, 0.0321], ["Ba", "1a", 0.4335, 0, 0.6958], ["Ba", "1a", 0.5103, 0, 0.2467], ["Ba", "1a", 0.585, 0, 0.5011], ["Ba", "1a", 0.671, 0, 0.9223], ["Ba", "1a", 0.9073, 0, 0.4177], ["Ba", "1b", 0.0091, 0.5, 0.599], ["Ba", "1b", 0.0824, 0.5, 0.3414], ["Ba", "1b", 0.174, 0.5, 0.9221], ["Ba", "1b", 0.4088, 0.5, 0.4214], ["Ba", "1b", 0.4944, 0.5, 0.8427], ["Ba", "1b", 0.5707, 0.5, 0.096], ["Ba", "1b", 0.6497, 0.5, 0.6424], ["Ba", "1b", 0.7262, 0.5, 0.3088], ["Ba", "1b", 0.8575, 0.5, 0.8065], ["Ba", "1b", 0.9355, 0.5, 0.1442], ["Ga", "1a", 0.2761, 0, 0.3595], ["Ga", "1a", 0.3031, 0, 0.8587], ["Ga", "1a", 0.8439, 0, 0.5989], ["Ga", "1b", 0.7751, 0.5, 0.4818], ["Ga", "1b", 0.8066, 0.5, 0.9804], ["Ir", "1a", 0.7475, 0, 0.7362], ["Ir", "1a", 0.7485, 0, 0.1083], ["Ir", "1a", 0.827, 0, 0.2328], ["Ir", "1b", 0.2486, 0.5, 0.7306], ["Ir", "1b", 0.2546, 0.5, 0.1074], ["Ir", "1b", 0.3304, 0.5, 0.6071], ["Ir", "1b", 0.3334, 0.5, 0.2317], ["O", "1a", 0.006, 0, 0.5792], ["O", "1a", 0.129, 0, 0.3994], ["O", "1a", 0.1826, 0, 0.9216], ["O", "1a", 0.4052, 0, 0.4168], ["O", "1a", 0.4518, 0, 0.8982], ["O", "1a", 0.5882, 0, 0.0676], ["O", "1a", 0.6584, 0, 0.6466], ["O", "1a", 0.7277, 0, 0.3195], ["O", "1a", 0.8523, 0, 0.818], ["O", "1a", 0.9254, 0, 0.1407], ["O", "1b", 0.0823, 0.5, 0.7619], ["O", "1b", 0.1562, 0.5, 0.1995], ["O", "1b", 0.2302, 0.5, 0.5206], ["O", "1b", 0.3541, 0.5, 0.0204], ["O", "1b", 0.4273, 0.5, 0.701], ["O", "1b", 0.4944, 0.5, 0.2708], ["O", "1b", 0.6288, 0.5, 0.4392], ["O", "1b", 0.6784, 0.5, 0.9221], ["O", "1b", 0.9007, 0.5, 0.4213], ["O", "1b", 0.9525, 0.5, 0.9391], ["O", "2c", 0.1507, 0.2667, 0.07], ["O", "2c", 0.2158, 0.2684, 0.6532], ["O", "2c", 0.2836, 0.2601, 0.303], ["O", "2c", 0.2921, 0.2629, 0.8041], ["O", "2c", 0.3708, 0.2688, 0.1544], ["O", "2c", 0.4336, 0.2666, 0.5701], ["O", "2c", 0.6489, 0.2361, 0.773], ["O", "2c", 0.7109, 0.2307, 0.1856], ["O", "2c", 0.7856, 0.2437, 0.5393], ["O", "2c", 0.7984, 0.2397, 0.0366], ["O", "2c", 0.8529, 0.2251, 0.6865], ["O", "2c", 0.9306, 0.2334, 0.2705]], "relaxed_in": "r²SCAN", "starting_structure": "a guess, made by putting other elements into another crystal's structure, and relaxing or resizing it with learned potentials"}, "values": {"formation_energy_with_its_atom_put_in_its_element_eV": null, "element_as": null, "change_of_net_moment_muB": null}, "ground_state": {"method": "r²SCAN", "program": "dft", "energy_above_hull_meV_per_atom": 0, "magnetic_order": "antiferromagnetic"}, "notes_on_the_results": {"notes": ["Its energy isn't settled. It changes the moments of atoms over 5.1 Å away by up to 0.5 μB, so the supercell has left the crystal's magnetic state. In a supercell of 152 atoms that repeats every 11.2 Å, the calculation gave 5.97 eV for the vacancy on Ga2, against α-Ga (space group Cmce). The cell's net moment changed by 3.39 μB. A lone vacancy's energy in this crystal may be very different, so nothing here counts as a value. A learned potential (PET-OMat) gave DFT its first guess. 21 further starting structures for DFT, on three of the sites, had a new bond between two of the vacancy's anions, or one anion moved into the empty site. One of the first kind gave the lowest form, though those anions moved apart again. Such a starting structure might lower another site too.", "The remaining notes are on the crystal's structure and ground state.", "Without a U, the gap in r²SCAN of a compound with moments on an open d shell can be several times too narrow."]}, "run_times": {"this_property": ["Choice of a supercell: 2 s on 16 vCPUs (Intel Xeon).", "The learned potential PET-OMat, relaxations of a supercell with a vacancy (151 atoms, 5 defect positions): 3.8 min on 16 vCPUs (Intel Xeon).", "r²SCAN relaxation in a fixed cell, 30 runs (6 k-points, spin-polarised): from 6.9 min (151 atoms, 7 steps) to 32 min (151 atoms, 21 steps) on 16 vCPUs, summing to 7.2 h.", "r²SCAN single point, 41 runs (spin-polarised): from 2.0 min (151 atoms, 6 k-points) to 20 min (151 atoms, 25 k-points) on 16 vCPUs, summing to 4.1 h.", "Together these used 181 vCPU-hours.", "Its runs, timed or not, include those on the perfect crystal, but not any shared ones behind its element's energy."]}}